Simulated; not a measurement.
{"formula": "Na3Yb2(BO3)3", "space_group": "Amm2", "property": "refractive index and optical absorption", "method": {"name": "r²SCAN by independent particles, moved to HSE06's gap, without excitons, local fields, phonons or spin–orbit coupling", "program": "dft", "known_error": "We have no test on compounds of ytterbium, and in our tests on 54 other crystals with direct gaps over 1.2 eV, it missed the refractive index measured below the gap by 3% on average."}, "notes": ["Spin–orbit coupling, which is left out, splits a partly filled f shell, and may change the gap and this spectrum markedly.", "The onsets share the error of HSE06's gap. We have no test on such magnets, and in our tests on 44 magnetic insulators of 3d metals HSE06 missed the measured gap by 0.7 eV on average.", "The remaining notes are on the crystal's structure and ground state.", "r²SCAN binds trivalent Yb too weakly, by about 0.6 eV for each Yb atom beyond its usual error, and divalent YbCl₂ by 0.4, in our tests against measurement. It also puts Yb's filled 4f levels too high, which narrows the gap of a compound of divalent Yb or closes it.", "Beside the open 4f shell of trivalent Ce, Eu or Yb, the gap in r²SCAN usually opens at the 4f levels, and was 4 to 8 times too narrow in our tests on five oxides.", "With spin–orbit coupling a gap in r²SCAN is usually too narrow, so it needn't be nearer the real one than the gap without.", "r²SCAN can choose the wrong magnetic order, or give one to a crystal that really has none."], "caution": "Some of these results are doubtful; see the notes after them.", "structure": {"cell": {"a": 5.063, "b": 10.885, "c": 6.651}, "sites": [["Na", "2a", 0, 0, 0], ["Na", "2a", 0, 0, 0.4579], ["Na", "2b", 0.5, 0, 0.7024], ["Yb", "4e", 0.5, 0.2108, 0.3437], ["B", "2b", 0.5, 0, 0.1234], ["B", "4d", 0, 0.226, 0.6643], ["O", "2b", 0.5, 0, 0.3313], ["O", "4d", 0, 0.1585, 0.2401], ["O", "4e", 0.5, 0.1097, 0.0239], ["O", "8f", 0.2379, 0.1661, 0.6346]], "relaxed_in": "r²SCAN", "starting_structure": "a guess, made by putting other elements into another crystal's structure, and relaxing or resizing it with learned potentials"}, "values": {"refractive_index_at_long_wavelengths": 1.68, "electronic_permittivity": 2.84, "refractive_index_at_589_nm": 1.71, "refractive_index_at_589_nm_by_polarisation": {"along a": 1.72, "along b": 1.71, "along c": 1.69}, "birefringence_at_long_wavelengths": 0.027, "birefringence_at_589_nm": 0.036, "abbe_number": 38, "onset_of_direct_absorption_at_1_per_μm_eV": 4.09, "onset_above_band_gap_eV": 0.09, "onset_of_direct_absorption_at_10_per_μm_eV": 4.16, "direct_absorption_at_589_nm_per_μm": 0, "efficiency_of_an_ideal_solar_cell_0.5_μm_thick_by_direct_absorption_percent": 0.0}, "ground_state": {"method": "r²SCAN", "program": "dft", "energy_above_hull_meV_per_atom": 15, "magnetic_order": "antiferromagnetic"}, "notes_on_the_results": {"notes": ["The shift to HSE06's gap, of 3.40 eV, is probably set by d or f levels. It would then be false for the other transitions, and this spectrum far from the real one.", "Every transition is moved up by 3.40 eV, which makes the least direct gap 4.02 eV, as in HSE06. The band gap in HSE06 is 4.00 eV, and without phonons nothing is absorbed between the two.", "The transition across r²SCAN's least direct gap is forbidden or nearly so: its Kane energy 2|p|²/m is under 0.01 eV. No transition at that point up to 3.0 eV higher has a mean Kane energy of 1 eV.", "The polarisations' onsets lie close together: their spread, from where one reaches 1 per μm to where all do, is 0.04 eV.", "Up to 11 eV, the mean ε₂, smoothed by 0.1 eV, has a peak of 1.4 at 4.3 eV.", "The shift exceeds the gap that it corrects, so the strength of the absorption near the edge is uncertain. Where that absorption is strong, the index is uncertain too, even at long wavelengths. In a magnet one shift for all transitions is crude, and those within an ion's own shell, which colour many such crystals, are missing. Its magnetic order, with its orbitals, has less symmetry than the given structure, and so adds to any difference between polarisations. Domains, or warmth, would average that part out. r²SCAN misplaces the f levels of Yb, so the transitions from or to them are unreliable.", "The order of its spins splits polarisations that the given structure makes alike, so the spread of the onsets is unsure, and the birefringence may owe something to that order.", "The remaining notes are on the crystal's structure and ground state.", "In its magnetic order, a distortion strains the crystal by up to 0.3% and shifts atoms by up to 0.02 Å, which is averaged out in the structure that is given.", "The ground state's band edges weren't searched for again with spin–orbit coupling, so its gap with that may be too wide."]}, "run_times": {"this_property": ["HSE06 single point with band energies (34 atoms, 24 k-points, bands at 5 k-points, spin-polarised): 38 min on 16 vCPUs (Intel Xeon).", "r²SCAN single point with independent-particle optics, with its SCF unconverged, 2 runs (34 atoms, 144 k-points, spin-polarised): 13 min (1 k-point for the optics, 62 empty bands) and 14 min (107 empty bands) on 16 vCPUs (Intel Xeon).", "r²SCAN single point with independent-particle optics (34 atoms, 144 k-points, 107 empty bands, k·p interpolation between the k-points, spin-polarised): 81 min on 16 vCPUs (Intel Xeon).", "r²SCAN single point with independent-particle optics (34 atoms, 144 k-points, 1 k-point for the optics, 62 empty bands, spin-polarised): 14 min on 32 vCPUs (Intel Xeon).", "Together these used 47 vCPU-hours."]}}